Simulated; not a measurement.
{"reaction": "ZnCl(OiPr) → ZnCl(OH) + propene", "what": "Loss of an alkene from OiPr in chloro(isopropoxo)zinc, in the gas", "ligands": {"OiPr": "isopropoxo", "OH": "hydroxo"}, "about": "Each species is calculated as one uncharged molecule in vacuum, in its lowest form found, whatever its form in a real solid, liquid or vapour. Molecules are chosen to fill series, and some have never been made.", "series": ["Loss of an alkene from X in ZnClX, in the gas", "Loss of an alkene from OiPr in Zn(OiPr)Z, in the gas"], "method": {"program": "The DFT code, in Gaussian basis sets, with all electrons and scalar relativity (X2C).", "structures": "Shapes, conformers and spins were searched with the learned potential OrbMol-v2. The lowest few of each spin were then relaxed in PBE0-D3(BJ), which also gave the harmonic vibrations. That used x2c-TZVPPall on C and H, and the energies' basis on other atoms.", "energies": "Single points on those structures, each with a search for lower electronic states, in x2c-TZVPPall (quadruple zeta from K on) with added diffuse functions, and with no counterpoise correction. Open shells are unrestricted, and so is a singlet where that lowers it. Each species has the spin that is lowest in ωB97M-V, which is the main method. ωB97M(2) is a double hybrid.", "CCSD(T)": "On restricted Hartree–Fock orbitals, in x2c-TZVPPall, plus MP2's change on going to x2c-QZVPPall with added diffuse functions. Hf to Hg instead have cc-pwCVTZ-PP and cc-pwCVQZ-PP, with core potentials. The valence is correlated, with any shells just under it, and the rest is frozen. It isn't extrapolated to a complete basis.", "thermal_terms": "An ideal gas at 1 bar, of rigid rotors with PBE0-D3(BJ)'s unscaled harmonic vibrations. The entropy of modes under about 100 cm⁻¹ is damped by Grimme's formula. Only one conformer counts, so entropies and free energies of floppy molecules are rough. All the methods share these terms, and the spin–orbit shift.", "charges_and_bond_orders": "Intrinsic charges and spin populations come from the DFT code's own form of intrinsic atomic orbitals, and bond orders are Wiberg–Mayer indices in similar orbitals.", "spin_orbit_coupling": "Only degenerate radicals' first-order lowering is counted, from their PBE0 orbitals, or for a free atom from the DFT code's built-in PBE atom."}, "check_against_measurements": "This kind of step is unchecked, as the check had no such case. On 16 measured enthalpies of reductive elimination (of H2, CH4, SiH4 or a halogen, mostly from groups 13 and 14), ωB97M-V is off by a mean of 11 kJ/mol (3.7%), and passes the marks that were set beforehand.", "check_of_the_search": "Of 139 random reactions that were searched again, with 2.5 times the effort and other random starts, 0 of 263 species and 2 of 32 saddles came out over 4 kJ/mol lower. The largest fall in a barrier was 41 kJ/mol (13%). The reaction enthalpies moved by a mean of 0.1 kJ/mol (0.04%). That leaves out 1 whose repeat hadn't ended.", "products_less_reactants": {"enthalpy_at_298_K_kJ_per_mol": {"ωB97M-V": 56.5, "PBE0-D3(BJ)": 66.6, "r²SCAN-D4": 64.0, "ωB97M(2)": 60.6, "CCSD(T)": 60.5}, "agreement": "The 5 values agree on its sign. They span 10 kJ/mol, or 18% of ωB97M-V's.", "its_parts_kJ_per_mol": {"ωB97M-V electronic energy": 66.9, "spin–orbit shift": 0.0, "PBE0-D3(BJ) zero-point energy": -13.7, "heating to 298 K": 3.4}, "PBE0-D3(BJ)_entropy_at_298_K_J_per_mol_K": 172, "ωB97M-V_Gibbs_energy_at_1_bar_kJ_per_mol": {"298 K": 5, "500 K": -31, "700 K": -68}, "D3(BJ)_dispersion's_part_of_PBE0's_value_kJ_per_mol": 9.8}, "barrier": {"path": "One step, in the reactant's spin, in which a hydrogen moves from the alkyl group's second carbon to the ligand's donor atom, whose bond to that group breaks. No other mechanism was searched, and one may be faster.", "search": "It's the lowest found in 24 tries with the learned potential OrbMol-v2, refined in PBE0-D3(BJ). Only the potential's own saddle, which lies close by, was followed downhill to both sides.", "check_against_measurements": "This kind of step is unchecked, as the check had no such case. A check on 9 measured activation energies (of β-hydride elimination from alkyls of B, Al and Ga, and of the decay of SiH4, Si2H6 and GeH4) missed its marks, as only 5 gave a saddle in PBE0. With ωB97M-V added for such saddles, 9 of the same cases give one, and ωB97M-V is off by a mean of 10 kJ/mol (6.3%), and most on Si2H6, whose saddle lies under its products. Its changes between like molecules are 83% off, and too few are clear for a verdict.", "from_the_separate_reactants_to_the_saddle_without_tunnelling": {"enthalpy_at_298_K_kJ_per_mol": {"ωB97M-V": 249.4, "PBE0-D3(BJ)": 242.6, "r²SCAN-D4": 227.3, "ωB97M(2)": 248.5, "CCSD(T)": 252.9}, "agreement": "The 5 values agree on its sign. They span 26 kJ/mol, or 10% of ωB97M-V's.", "its_parts_kJ_per_mol": {"ωB97M-V electronic energy": 269.5, "spin–orbit shift": 0.0, "PBE0-D3(BJ) zero-point energy": -21.1, "heating to 298 K": 1.0}, "PBE0-D3(BJ)_entropy_at_298_K_J_per_mol_K": 15, "ωB97M-V_Gibbs_energy_at_1_bar_kJ_per_mol": {"298 K": 245, "500 K": 242, "700 K": 238}, "D3(BJ)_dispersion's_part_of_PBE0's_value_kJ_per_mol": 2.0}, "saddle_in_PBE0-D3(BJ)": {"imaginary_wavenumber_cm⁻¹": 1782, "breaking": [{"bond": "C–H", "length_Å": 1.375, "order": 0.42}, {"bond": "O–C", "length_Å": 1.901, "order": 0.45}], "forming": [{"bond": "O–H", "length_Å": 1.252, "order": 0.38}], "moving_hydrogen's_intrinsic_charge_e": 0.34, "centre's_intrinsic_charge_e": 1.33, "atoms_Å": "Zn 0.000 0.000 0.000; Cl -1.048 1.494 -0.997; C 1.916 -2.962 2.139; C 1.790 -2.937 0.732; C 2.947 -2.649 -0.154; O 0.889 -1.267 0.837; H 1.280 -1.763 1.918; H 1.246 -3.598 2.705; H 2.903 -2.804 2.561; H 0.959 -3.466 0.278; H 3.511 -3.579 -0.290; H 2.642 -2.293 -1.136; H 3.612 -1.918 0.305"}}, "rates": {"method": "Transition-state theory for this one path, with no tunnelling or recrossing. It's capped where the step or its reverse would outrun the collisions of hard spheres 5 Å across. It's the forward rate alone, in the high-pressure limit, so a small molecule at a reactor's pressure can be far slower, and a surface far faster. The rates aren't checked against measurements, and an error of 10 kJ/mol changes one 8-fold at 300 °C. The methods share their entropies, whose error can be tenfold too, and isn't in the spread.", "200 °C": {"log10_of_the_rate_per_s": {"ωB97M-V": -13.7, "PBE0-D3(BJ)": -13.0, "r²SCAN-D4": -11.3, "ωB97M(2)": -13.6, "CCSD(T)": -14.1}, "spread_across_methods_in_powers_of_ten": 2.8, "in_ωB97M-V": {"set_by": "the saddle", "ΔH_kJ_per_mol": 250, "log10_of_the_prefactor_of_exp(−ΔH/RT)_per_s": 13.9}}, "300 °C": {"log10_of_the_rate_per_s": {"ωB97M-V": -8.8, "PBE0-D3(BJ)": -8.2, "r²SCAN-D4": -6.8, "ωB97M(2)": -8.7, "CCSD(T)": -9.1}, "spread_across_methods_in_powers_of_ten": 2.3, "in_ωB97M-V": {"set_by": "the saddle", "ΔH_kJ_per_mol": 251, "log10_of_the_prefactor_of_exp(−ΔH/RT)_per_s": 14.0}}, "400 °C": {"log10_of_the_rate_per_s": {"ωB97M-V": -5.4, "PBE0-D3(BJ)": -4.8, "r²SCAN-D4": -3.6, "ωB97M(2)": -5.3, "CCSD(T)": -5.6}, "spread_across_methods_in_powers_of_ten": 2.0, "in_ωB97M-V": {"set_by": "the saddle", "ΔH_kJ_per_mol": 251, "log10_of_the_prefactor_of_exp(−ΔH/RT)_per_s": 14.1}}}, "species": [{"species": "ZnCl(OiPr)", "name": "chloro(isopropoxo)zinc", "formula": "C3H7ClOZn", "spin": "singlet", "starts_relaxed": {"by the learned potential": 32, "by DFT, until clearly higher": 2}, "in_PBE0-D3(BJ)": {"bonds_to_the_centre": [{"ligand": "Cl", "count": 1, "distances_Å": {"Zn–Cl": 2.068}, "bond_order": 0.51, "relaxed_force_constant_N_per_m": 266, "ligand's_intrinsic_charge_e": -0.67}, {"ligand": "OiPr", "count": 1, "distances_Å": {"Zn–O": 1.759}, "bond_order": 0.48, "relaxed_force_constant_N_per_m": 353, "ligand's_intrinsic_charge_e": -0.69}], "angles_degrees": {"Cl–Zn–O": [175]}, "centre's_charge_e": {"intrinsic": 1.37, "Bader": 1.16}, "dipole_moment_D": 2.02, "highest_filled_level_eV": -7.74, "orbital_gap_eV": 6.62, "zero_point_energy_kJ_per_mol": 259.7, "entropy_at_298_K_J_per_mol_K": 380, "strongest_harmonic_infrared_bands_[cm⁻¹,km/mol]": [[637, 52], [1009, 67], [1195, 105], [3024, 52], [3104, 70]], "atoms_Å": "Zn 0.000 0.000 0.000; Cl -0.048 2.062 -0.145; C 1.245 -2.243 2.016; C 0.961 -2.545 0.557; C 2.204 -2.399 -0.300; O -0.097 -1.755 0.066; H 0.336 -2.336 2.610; H 2.000 -2.917 2.426; H 1.625 -1.219 2.125; H 0.609 -3.582 0.482; H 2.995 -3.080 0.021; H 1.973 -2.603 -1.346; H 2.598 -1.378 -0.226"}}, {"species": "ZnCl(OH)", "name": "chloro(hydroxo)zinc", "formula": "HClOZn", "spin": "singlet", "starts_relaxed": {"by the learned potential": 24, "by DFT, until clearly higher": 3}, "in_PBE0-D3(BJ)": {"bonds_to_the_centre": [{"ligand": "Cl", "count": 1, "distances_Å": {"Zn–Cl": 2.065}, "bond_order": 0.52, "relaxed_force_constant_N_per_m": 271, "ligand's_intrinsic_charge_e": -0.67}, {"ligand": "OH", "count": 1, "distances_Å": {"Zn–O": 1.756}, "bond_order": 0.5, "relaxed_force_constant_N_per_m": 376, "ligand's_intrinsic_charge_e": -0.71}], "angles_degrees": {"Cl–Zn–O": [176]}, "centre's_charge_e": {"intrinsic": 1.38, "Bader": 1.17}, "dipole_moment_D": 1.59, "highest_filled_level_eV": -8.69, "orbital_gap_eV": 7.23, "zero_point_energy_kJ_per_mol": 36.7, "entropy_at_298_K_J_per_mol_K": 288, "strongest_harmonic_infrared_bands_[cm⁻¹,km/mol]": [[140, 20], [422, 12], [717, 112], [800, 46], [3920, 71]], "atoms_Å": "Zn 0.000 0.000 0.000; Cl -0.790 -0.528 -1.833; O 0.763 0.377 1.536; H 0.289 1.005 2.080"}}, {"species": "propene", "name": "propene", "formula": "C3H6", "smiles": "C=CC", "spin": "singlet"}], "run_times": ["search over shapes, conformers and spins, with the learned potential OrbMol-v2, 3 runs (4 to 13 atoms): 13 to 53 s each on 4 vCPUs (AMD EPYC).", "PBE0-D3(BJ) relaxations and vibrations, in the DFT code, 3 runs (4 to 13 atoms): 12 to 195 s each on 4 vCPUs (AMD EPYC).", "single points in four functionals, with PBE0's charges and bond orders, in the DFT code, 4 runs (4 to 13 atoms): 27 to 117 s each on 4 vCPUs (AMD EPYC).", "CCSD(T) in a triple-zeta basis, and MP2 in a quadruple-zeta one, in the DFT code, 2 runs (13 atoms): 104 to 121 s each on 16 vCPUs (AMD EPYC).", "CCSD(T) in a triple-zeta basis, and MP2 in a quadruple-zeta one, in the DFT code, 2 runs (4 to 9 atoms): 7 to 8 s each on 8 vCPUs (AMD EPYC).", "search for the saddle point, with the learned potential OrbMol-v2 (13 atoms): 181 s on 4 vCPUs (AMD EPYC).", "PBE0-D3(BJ) saddle search and vibrations, in the DFT code (13 atoms): 131 s on 4 vCPUs (AMD EPYC)."]}